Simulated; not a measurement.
{"formula": "BaAg5Ga7", "space_group": "Imm2", "property": "plasma frequency and Fermi velocity", "method": {"name": "r²SCAN", "program": "The DFT code and BoltzTraP2 26.3.1", "known_error": "In our tests on 28 metals, its plasma frequencies missed the measured ones by 13% in the median and were mostly too high, most of all in the magnets Fe and FeSn, at 1.7 and 2.6 times the measured."}, "notes": ["BoltzTraP2 interpolated the bands from 991 irreducible k-points. The sums over the Fermi surface are at 300 K, without spin–orbit coupling. The plasma frequency is Drude's, unscreened. All electrons are taken to have one mean free path λ, which isn't calculated. Correlations that make electrons heavier are left out."], "structure": {"cell": {"a": 5.605, "b": 9.456, "c": 9.435}, "sites": [["Ba", "2a", 0, 0, 0], ["Ag", "2b", 0, 0.5, 0.2871], ["Ag", "8e", 0.2472, 0.2553, 0.7409], ["Ga", "2a", 0, 0, 0.359], ["Ga", "2a", 0, 0, 0.6405], ["Ga", "2b", 0, 0.5, 0.7592], ["Ga", "4d", 0, 0.2662, 0.4878], ["Ga", "4d", 0, 0.3573, 0.0106]], "relaxed_in": "r²SCAN", "starting_structure": "a calculated one from the Alexandria database"}, "values": {"plasma_frequency_eV": 4.47, "rms_fermi_velocity_1e5_m_per_s": 7.66, "resistivity_times_mean_free_path_1e-16_ohm_m2": 19.8, "lowest_plasma_frequency_eV": 3.95, "highest_plasma_frequency_eV": 5.01, "resistivity_times_mean_free_path_along_best_axis_1e-16_ohm_m2": 16.5, "resistivity_times_mean_free_path_along_worst_axis_1e-16_ohm_m2": 24.7}, "ground_state": {"method": "r²SCAN", "program": "dft", "energy_above_hull_meV_per_atom": 90, "magnetic_order": "none"}, "notes_on_the_results": {"notes": ["The plasma frequency is 5.01 eV along a, 4.38 along b and 3.95 along c, with a root mean square of 4.47. On their own k-mesh, these sums have 0.25 states per eV and atom at the Fermi level.", "The resistivity times λ is 16.5 × 10⁻¹⁶ Ω m² along a, 19.8 along b and 24.7 along c, with a harmonic mean of 19.8."]}, "run_times": {"this_property": ["r²SCAN single point with band energies, 7 runs (13 atoms, 180 k-points): from 16 s (bands at 59 k-points) to 83 s (bands at 991 k-points) on 16 vCPUs (AMD EPYC), summing to 5.4 min.", "BoltzTraP2, band interpolation and Boltzmann transport, 4 runs (13 atoms, 5 bands): from 5 s (59 irreducible k-points) to 14 s (991 irreducible k-points) on 4 vCPUs, summing to 37 s.", "Together these used 89 vCPU-minutes."]}}